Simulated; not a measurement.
{"material": "amorphous SiO₂/largely crystalline HfO₂ with an oxide layer of 75% Ca and 25% W", "family": "dipole layers between amorphous silica and largely crystalline hafnia", "design": {"dopant": "W", "codopant": "Ca", "share": 75}, "added_cations_1e14_per_cm2": {"Ca": 5.44, "W": 1.81}, "method": "Learned potentials made this structure. NEP89 quenched the two films, and PET-MAD relaxed them, and then, with every mass set to 25 u, melted the middle of the stack at 5000 K, held it at 3200 K for 4.5 ps, cooled it to 1400 K in 9 ps and then to 100 K, and relaxed it. r²SCAN at 500 eV (PAW, Γ point, dipole correction) then relaxed it for up to 12 steps, towards 0.12 eV/Å. Atoms tagged 0 stayed where the potentials put them, and those tagged 2 moved as one body. The undoped stacks' and crystalline oxides' values were calculated beforehand in the DFT code, with the same PAW files. A threshold shift is the vacuum step of a blank, which is the same stack with a layer of HfO₂, less this stack's.", "check_against_measurements": "This method missed its check: for six elements, differences between mean shifts were 0.32 V off, where 0.25 was allowed and predicting no change gives 0.44. That supports a large change's direction, and not its size. The other quantities are unchecked. No measured shift was compared for Ca. No measured shift was compared for W.", "limits": "There is no silicon channel, gate metal or fixed charge, and the layer was put at the interface by hand. The potentials have no explicit long-range electrostatics. PET-MAD's energies favour large dipoles more than r²SCAN's do, so it probably exaggerates differences between layers. The slab's free faces can set its gap. The melt's height is fixed by an assumed volume for each oxide, which the added thickness mostly repeats.", "note": "This is one small glass. Its step scatters from glass to glass by 0.6 to 1.2 V, depending on the layer, so only the mean of many is a prediction. A state's shares are as the DFT code divides it among the atoms, and another division would give other shares.", "zero_of_the_shifts": "The blank only adds HfO₂ to HfO₂, which should shift nothing, yet its vacuum step lies 0.26 ± 0.05 V from that of the stack with no layer, for an unknown cause. So the zero of these shifts is unsure by about that much, and those from the blank were mostly more negative than the measured ones.", "threshold_shift_of_all_cells_V": {"mean": -0.67, "standard_error": 0.084, "cells": 128, "mean_from_the_stack_with_no_layer": -0.406}, "r2SCAN": {"vacuum_step_hafnia_less_silica_eV": 0.23, "slab_gap_eV": 3.122, "highest_filled_state_shares": {"O": 0.93, "Si": 0.01, "Hf": 0.04, "W": 0.0, "Ca": 0.02}, "lowest_empty_state_shares": {"O": 0.4, "Si": 0.03, "Hf": 0.0, "W": 0.55, "Ca": 0.02}, "threshold_shift_V": -1.856, "largest_force_left_eV_per_angstrom": 0.106, "dopants": {"Ca": {"effective_coordination_number": 5.05, "oxygen_bond_angstrom": 2.387, "share_of_its_oxygens_on_Si": 0.58, "share_of_its_oxygens_on_Hf": 0.42}, "W": {"effective_coordination_number": 4.14, "oxygen_bond_angstrom": 1.807, "share_of_its_oxygens_on_Si": 0.25, "share_of_its_oxygens_on_Hf": 0.12}}, "Si_O_Si_bridges": 43, "oxygens_on_one_Si": 11, "O_O_bonds": 0}, "structure_from_the_learned_potentials": {"cell_angstrom": [10.5, 10.5, 29.0], "elements": "O Si O O O O O O O O O O O Si Si Si O O Si Si O O O O Si Si O Si Si O Si O Si O O O O Si O Si Si O O O Si O O O O O Si O O O O O O O Si O Si O Si O O Si Si Si Si O O O O Hf O O O Hf O O O Hf O O Hf O O Hf Hf O O Hf O O O O Hf O O O O Hf Hf O Hf O Hf Hf O Hf O O O Hf O O Hf O O Hf O O O Hf Hf O Hf O O O O Hf Hf O O Hf O O O O O Hf O O O W O O O O O O Ca Ca W O O O O Ca O Ca Ca Ca", "tags": "10011000111011110011001000001110011011000111110101101001111000011100110012112122211122112221111112212122222121121222112122112111221221122111222111111111111111111111", "positions_angstrom": [[9.871, 5.587, 15.86], [8.002, 7.991, 6.07], [7.133, 3.147, 7.441], [7.87, 6.542, 9.441], [1.085, 6.694, 10.374], [8.863, 3.274, 5.534], [6.727, 7.056, 5.684], [1.797, 2.548, 8.52], [9.113, 8.637, 13.057], [7.997, 3.465, 16.395], [5.461, 7.79, 9.2], [3.029, 1.208, 6.606], [9.31, 0.09, 11.39], [9.504, 7.014, 16.493], [9.222, 2.128, 13.971], [9.497, 3.986, 15.928], [7.755, 9.486, 5.409], [6.931, 1.698, 5.185], [5.946, 5.391, 12.004], [1.938, 7.797, 11.2], [6.109, 5.636, 7.817], [7.339, 0.576, 7.545], [0.473, 4.349, 9.528], [2.779, 5.827, 8.422], [5.842, 5.8, 6.23], [6.678, 1.872, 8.312], [9.803, 2.257, 7.989], [6.895, 0.259, 5.986], [4.392, 8.938, 9.56], [2.124, 4.712, 13.723], [2.942, 5.312, 12.512], [10.271, 7.116, 8.202], [10.006, 3.238, 6.671], [0.602, 1.744, 10.414], [4.511, 4.908, 12.626], [5.298, 10.439, 5.988], [6.866, 4.065, 11.952], [7.3, 2.561, 11.614], [10.113, 4.796, 7.117], [2.876, 5.554, 6.822], [8.895, 7.682, 8.86], [6.703, 2.274, 9.888], [5.83, 1.705, 12.072], [6.521, 6.688, 12.629], [9.726, 9.045, 11.644], [0.016, 1.734, 13.005], [8.03, 8.326, 7.655], [2.687, 4.731, 10.893], [1.516, 6.285, 6.237], [2.716, 6.951, 12.358], [9.954, 1.532, 11.498], [4.183, 9.732, 8.154], [0.295, 7.975, 16.235], [0.881, 2.665, 6.022], [4.234, 6.1, 6.099], [9.282, 8.478, 10.183], [8.07, 7.575, 16.081], [2.967, 8.426, 10.123], [1.722, 5.384, 9.723], [3.01, 3.944, 6.629], [10.464, 6.344, 6.778], [6.355, 4.455, 5.414], [4.367, 0.51, 7.192], [7.827, 1.963, 13.136], [8.858, 2.624, 11.019], [6.28, 6.41, 9.226], [2.219, 2.569, 6.94], [7.271, 3.165, 5.829], [0.362, 2.749, 9.197], [4.992, 9.808, 10.784], [9.401, 7.14, 5.772], [5.075, 1.674, 8.094], [9.31, 9.575, 17.958], [9.291, 10.076, 23.388], [4.004, 9.967, 19.949], [0.493, 9.958, 19.892], [5.791, 8.613, 21.994], [9.272, 5.826, 19.739], [2.291, 0.836, 21.808], [2.292, 3.361, 21.996], [7.542, 0.87, 23.763], [7.244, 9.014, 17.554], [3.597, 3.763, 16.183], [6.987, 9.85, 15.807], [7.54, 7.494, 22.284], [4.04, 6.121, 23.755], [4.544, 9.663, 13.38], [3.864, 3.254, 18.032], [2.292, 10.078, 23.389], [4.043, 8.929, 23.815], [9.289, 0.83, 21.804], [5.673, 0.748, 19.606], [5.431, 10.061, 17.934], [0.554, 4.743, 20.059], [5.851, 2.325, 18.024], [7.64, 7.196, 20.21], [7.724, 3.16, 18.452], [4.042, 0.87, 23.759], [2.292, 8.611, 21.997], [7.373, 10.021, 19.482], [5.792, 6.087, 21.802], [2.315, 5.887, 19.659], [4.041, 2.246, 22.288], [9.291, 3.356, 21.999], [5.792, 4.83, 23.384], [7.538, 3.68, 23.814], [4.04, 7.497, 22.286], [0.554, 3.226, 18.588], [7.54, 8.928, 23.811], [3.987, 8.636, 18.377], [4.02, 2.029, 20.074], [0.543, 3.677, 23.814], [4.368, 4.877, 19.197], [5.792, 10.079, 23.388], [9.293, 8.608, 21.996], [0.539, 6.118, 23.764], [9.192, 0.417, 19.652], [4.018, 7.283, 20.116], [9.295, 6.08, 21.803], [2.269, 0.618, 19.681], [2.286, 6.085, 21.805], [4.042, 3.68, 23.814], [9.39, 4.4, 18.261], [0.592, 8.526, 18.418], [0.541, 7.491, 22.289], [2.322, 7.158, 18.073], [5.866, 6.223, 19.684], [3.91, 8.703, 16.079], [0.542, 8.927, 23.815], [7.541, 6.121, 23.755], [7.486, 1.972, 20.155], [2.291, 4.829, 23.387], [7.54, 2.243, 22.289], [0.606, 7.272, 20.106], [0.43, 3.341, 16.414], [0.542, 2.242, 22.288], [5.791, 3.363, 21.993], [2.253, 1.956, 18.138], [2.121, 4.507, 18.188], [0.617, 1.971, 20.196], [5.794, 0.837, 21.807], [9.292, 4.828, 23.388], [0.539, 0.868, 23.759], [9.319, 1.867, 18.31], [9.123, 1.132, 15.19], [4.364, 0.72, 11.937], [5.819, 7.5, 18.102], [7.325, 4.789, 19.549], [4.388, 1.001, 15.685], [5.58, 5.462, 10.342], [3.288, 1.341, 13.223], [3.541, 1.509, 10.606], [2.16, 2.611, 14.811], [10.169, 9.712, 14.942], [3.658, 10.074, 14.972], [9.548, 6.978, 18.123], [1.904, 10.367, 14.923], [9.479, 3.672, 14.318], [2.241, 9.719, 18.102], [6.749, 1.515, 15.666], [0.882, 8.889, 11.747], [2.006, 5.496, 16.105], [7.082, 8.232, 14.066], [4.407, 3.41, 9.837]]}, "structure_after_r2SCAN": {"cell_angstrom": [10.5, 10.5, 29.0], "elements": "O Si O O O O O O O O O O O Si Si Si O O Si Si O O O O Si Si O Si Si O Si O Si O O O O Si O Si Si O O O Si O O O O O Si O O O O O O O Si O Si O Si O O Si Si Si Si O O O O Hf O O O Hf O O O Hf O O Hf O O Hf Hf O O Hf O O O O Hf O O O O Hf Hf O Hf O Hf Hf O Hf O O O Hf O O Hf O O Hf O O O Hf Hf O Hf O O O O Hf Hf O O Hf O O O O O Hf O O O W O O O O O O Ca Ca W O O O O Ca O Ca Ca Ca", "tags": "10011000111011110011001000001110011011000111110101101001111000011100110012112122211122112221111112212122222121121222112122112111221221122111222111111111111111111111", "positions_angstrom": [[9.905, 5.642, 15.546], [8.002, 7.991, 6.07], [7.133, 3.147, 7.441], [7.874, 6.522, 9.414], [1.191, 6.78, 10.328], [8.863, 3.274, 5.534], [6.727, 7.056, 5.684], [1.797, 2.548, 8.52], [9.114, 8.838, 13.009], [7.987, 3.677, 16.196], [5.51, 7.822, 9.221], [3.029, 1.208, 6.606], [9.365, 0.1, 11.08], [9.649, 7.062, 16.233], [9.009, 2.121, 13.836], [9.478, 4.061, 15.602], [7.755, 9.486, 5.409], [6.931, 1.698, 5.185], [5.955, 5.422, 11.946], [2.014, 7.856, 11.216], [6.109, 5.636, 7.817], [7.339, 0.576, 7.545], [0.486, 4.416, 9.49], [2.779, 5.827, 8.422], [5.842, 5.8, 6.23], [6.678, 1.872, 8.312], [9.803, 2.257, 7.989], [6.895, 0.259, 5.986], [4.507, 9.029, 9.596], [2.167, 4.728, 13.706], [2.969, 5.321, 12.488], [10.271, 7.116, 8.202], [10.006, 3.238, 6.671], [0.638, 1.906, 10.484], [4.537, 4.89, 12.566], [5.298, 10.439, 5.988], [6.964, 4.164, 11.912], [7.24, 2.625, 11.519], [10.113, 4.796, 7.117], [2.876, 5.554, 6.822], [8.895, 7.682, 8.86], [6.737, 2.272, 9.866], [5.509, 2.081, 11.876], [6.456, 6.78, 12.504], [9.774, 9.112, 11.589], [-0.184, 1.568, 12.994], [8.03, 8.326, 7.655], [2.67, 4.729, 10.894], [1.516, 6.285, 6.237], [2.754, 6.956, 12.36], [9.908, 1.545, 11.431], [4.183, 9.732, 8.154], [0.455, 7.991, 15.967], [0.881, 2.665, 6.022], [4.234, 6.1, 6.099], [9.31, 8.388, 10.21], [8.227, 7.694, 15.872], [3.11, 8.548, 10.254], [1.744, 5.423, 9.716], [3.01, 3.944, 6.629], [10.464, 6.344, 6.778], [6.355, 4.455, 5.414], [4.367, 0.51, 7.192], [7.629, 1.834, 12.96], [8.837, 2.676, 10.999], [6.284, 6.416, 9.218], [2.219, 2.569, 6.94], [7.271, 3.165, 5.829], [0.368, 2.807, 9.199], [5.192, 10.004, 10.688], [9.401, 7.14, 5.772], [5.075, 1.674, 8.094], [9.442, 9.693, 17.627], [9.402, 10.234, 23.128], [4.109, 10.128, 19.7], [0.593, 10.093, 19.614], [5.902, 8.77, 21.735], [9.371, 5.96, 19.502], [2.402, 0.993, 21.548], [2.403, 3.519, 21.737], [7.653, 1.027, 23.504], [7.333, 9.091, 17.352], [3.826, 3.917, 16.009], [7.061, 9.896, 15.593], [7.651, 7.652, 22.025], [4.151, 6.278, 23.496], [4.261, 9.703, 13.116], [3.961, 3.419, 17.866], [2.403, 10.236, 23.13], [4.153, 9.086, 23.556], [9.4, 0.988, 21.545], [5.779, 0.886, 19.364], [5.539, 10.198, 17.677], [0.676, 4.878, 19.808], [5.927, 2.442, 17.801], [7.745, 7.356, 19.918], [7.815, 3.306, 18.218], [4.153, 1.028, 23.5], [2.403, 8.768, 21.738], [7.498, 10.163, 19.205], [5.903, 6.244, 21.543], [2.408, 6.016, 19.418], [4.152, 2.403, 22.029], [9.402, 3.514, 21.74], [5.902, 4.987, 23.125], [7.649, 3.838, 23.555], [4.151, 7.654, 22.027], [0.632, 3.369, 18.314], [7.651, 9.086, 23.552], [4.084, 8.778, 18.151], [4.11, 2.179, 19.805], [0.654, 3.835, 23.555], [4.407, 5.04, 19.034], [5.903, 10.237, 23.128], [9.404, 8.765, 21.737], [0.65, 6.276, 23.505], [9.309, 0.566, 19.401], [4.129, 7.458, 19.865], [9.406, 6.237, 21.544], [2.366, 0.772, 19.416], [2.397, 6.242, 21.546], [4.153, 3.837, 23.554], [9.463, 4.512, 18.093], [0.711, 8.639, 18.163], [0.652, 7.648, 22.03], [2.445, 7.3, 17.843], [5.96, 6.373, 19.45], [3.88, 8.73, 15.828], [0.653, 9.085, 23.556], [7.652, 6.279, 23.496], [7.591, 2.105, 19.904], [2.402, 4.986, 23.128], [7.651, 2.4, 22.03], [0.7, 7.417, 19.853], [0.383, 3.391, 16.131], [0.653, 2.4, 22.029], [5.902, 3.52, 21.734], [2.35, 2.105, 17.839], [2.192, 4.664, 17.891], [0.722, 2.113, 19.92], [5.905, 0.994, 21.548], [9.402, 4.985, 23.128], [0.65, 1.025, 23.5], [9.407, 1.994, 18.054], [8.865, 1.316, 15.169], [4.242, 0.796, 11.849], [5.896, 7.614, 17.828], [7.373, 4.936, 19.29], [4.259, 1.026, 15.477], [5.557, 5.445, 10.296], [3.132, 1.428, 13.1], [3.339, 1.352, 10.461], [2.278, 2.665, 14.904], [9.911, 9.869, 15.094], [3.478, 10.109, 14.784], [9.709, 7.051, 17.86], [1.743, 10.42, 14.862], [9.299, 3.695, 14.013], [2.349, 9.863, 17.853], [6.561, 1.566, 15.637], [0.923, 8.926, 11.726], [2.225, 5.765, 15.886], [7.132, 8.283, 13.927], [4.384, 3.338, 10.02]]}, "run_times": ["melt and quench of 2 cells with the learned potential PET-MAD, 64 runs (164 atoms): 2,000 to 4,723 s each on 4 vCPUs (AMD EPYC, Intel Xeon).", "r²SCAN relaxation, 128 runs (164 atoms): 108 to 701 s each on 16 vCPUs (AMD EPYC, Intel Xeon).", "HSE06 single point, 4 runs (164 atoms): 412 to 460 s each on 16 vCPUs (AMD EPYC)."]}